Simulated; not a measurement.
{"formula": "Ag3Ga8", "space_group": "Pm-3m", "property": "relaxed structure and formation energy", "method": {"name": "r²SCAN", "program": "dft", "known_error": "On alloys and other crystals with few anions or none in our tests, it missed measured formation enthalpies by 0.05 eV per atom and volumes by 1.5% on average. Its competing phases and elements may have used any of our builds. Put on one zero, their energies agreed within 0.13 meV per atom in nine of ten, but about one magnetic run in fifty ended in another state."}, "notes": ["A learned potential took the relaxation's first steps, and DFT finished it. No distortion of lower symmetry was looked for, except any that an order of spins or orbitals brings, so the crystal may be unstable against one.", "The hull is built from a list of measured and predicted phases of these elements, in the same method. Most of those were relaxed by a learned potential and then loosely by DFT, which in a few left the potential's cell as it was.", "In our tests the cohesive energies of 22 transition metals missed by 0.4 eV per atom on average, and a compound carries its elements' errors in proportion.", "The states at the Fermi level are averaged over about 0.1 eV.", "The formation energy is relative to fcc Ag and α-Ga.", "Our list of phases has no other structure of this formula, so none was compared."], "values": {"formation_energy_eV_per_atom": 0.085, "energy_above_hull_meV_per_atom": 90, "cohesive_energy_eV_per_atom": 2.76, "band_gap_eV": 0.0, "states_at_fermi_level_per_eV_per_atom": 0.32, "unenhanced_sommerfeld_coefficient_mJ_per_K2_per_mol_of_atoms": 0.75, "density_g_per_cm3": 6.95, "volume_Å3_per_atom": 19.13, "magnetic_order": "none", "dimensions_of_bonding": 3, "is_polar": false, "nearest_neighbours_Å": {"Ga–Ga": 2.66, "Ag–Ga": 2.68}, "neighbours": {"Ag": "8 Ga at 2.68 Å [cube]", "Ga": "6 Ga (3 at 2.66 and 3 at 3.28 Å) and 3 Ag at 2.68 Å"}, "lowest_mixture_of_other_formulas": [{"formula": "Ga", "share_of_atoms": 0.636}, {"formula": "Ag3Ga", "space_group": "R3", "share_of_atoms": 0.364, "formation_energy_eV_per_atom": -0.014, "structure_is_by_analogy": true}], "energy_above_that_mixture_meV_per_atom": 90}, "structure": {"cell": {"a": 5.948}, "sites": [["Ag", "3c", 0, 0.5, 0.5], ["Ga", "8g", 0.224, 0.224, 0.224]], "relaxed_in": "r²SCAN", "before_relaxation": {"source": "a calculated one from the Alexandria database", "space_group": "Pm-3m", "cell": {"a": 6.056}, "sites": [["Ag", "3c", 0, 0.5, 0.5], ["Ga", "8g", 0.2263, 0.2263, 0.2263]]}}, "notes_on_the_results": {"notes": ["No moments survive from a start with parallel spins."]}, "run_times": {"relaxation_and_ground_state": ["The learned potential PET-MAD, first guess at the structure, which DFT may not use (11 atoms): 18 s on 4 vCPUs (AMD EPYC).", "r²SCAN single point, 4 runs (11 atoms): from 8 s (256 k-points, light settings) to 15 s (256 k-points, spin-polarised, light settings) on 4 vCPUs (AMD EPYC), summing to 45 s.", "r²SCAN relaxation (11 atoms, 256 k-points, 4 steps): 18 s on 4 vCPUs (AMD EPYC).", "r²SCAN single point with band energies (11 atoms, 256 k-points, bands at 72 k-points): 22 s on 4 vCPUs (AMD EPYC).", "Together these used 6.9 vCPU-minutes."]}}